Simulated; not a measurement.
{"formula": "RbTa3O6(TeO3)2", "space_group": "Pbcm", "property": "Bader charges", "method": {"name": "r²SCAN, with Bader's analysis of the density", "program": "our DFT code", "known_error": "In our tests on over 100 crystals, our DFT code's and VASP's mean charges of an element differed by 0.01 e in the median, and by about 0.3 e at most, in perchlorates, where our DFT code's match a calculation with all the electrons."}, "notes": ["A Bader charge is not an oxidation state: in a salt it's usually smaller, and in an alloy it also counts how the atoms share the space.", "Our own script averages the atoms' charges, and gives any maximum of the density on a bond between two like atoms of a non-metal or metalloid to those atoms.", "The values leave out spin–orbit coupling.", "The remaining notes are on the crystal's structure and ground state.", "In a wide-gap oxide of Ti, V, Nb, Ta, Mo or W, the gap in r²SCAN is typically 0 to 15% below the measured edge of absorption, by our tests."], "structure": {"cell": {"a": 3.949, "b": 15.041, "c": 17.612}, "sites": [["Rb", "4d", 0.2149, 0.0749, 0.25], ["Ta", "4d", 0.2607, 0.7939, 0.25], ["Ta", "8e", 0.2543, 0.6505, 0.0695], ["Te", "8e", 0.3754, 0.0869, 0.5971], ["O", "4c", 0.7054, 0.25, 0], ["O", "4d", 0.2105, 0.3007, 0.25], ["O", "8e", 0.2149, 0.1459, 0.0675], ["O", "8e", 0.2855, 0.5682, 0.5237], ["O", "8e", 0.293, 0.708, 0.1679], ["O", "8e", 0.2958, 0.6042, 0.6737], ["O", "8e", 0.2966, 0.5309, 0.127]], "relaxed_in": "r²SCAN", "starting_structure": "a calculated one from the Materials Project"}, "values": {"mean_charges_e": {"Rb": 0.89, "Ta": 3.06, "Te": 2.44, "O": -1.25}, "mean_basin_volumes_Å3": {"Rb": 24.2, "Ta": 9.2, "Te": 17.9, "O": 14.5}}, "ground_state": {"method": "r²SCAN", "program": "our DFT code", "energy_above_hull_meV_per_atom": 0, "magnetic_order": "none"}, "run_times": {"this_property": ["Our DFT code, r²SCAN single point with Bader charges (72 atoms, 60 k-points): 1.8 min on 16 vCPUs (Intel Xeon)."]}}